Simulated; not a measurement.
{"formula": "BaPt4As6", "space_group": "C2/c", "property": "surface energy and band edges", "of": {"face": "(0 0 1)", "termination": "half a plane of BaPt2, with As at 0.70 Å beneath it as cut"}, "method": {"name": "r²SCAN on a slab, with HSE06 for the band edges that are marked so", "program": "dft", "known_error": "In our tests on ten faces, ionisation energies were on average 0.4 eV off in HSE06 and 0.8 in r²SCAN, and up to 1.1 and 1.7 too low (MgO), and seven faces' affinities 0.3 and 0.4 eV off on average, and up to 0.9 and 1.2; the surface energy is untested."}, "notes": ["The cut leaves half of one plane on each side, and a face that ends in a whole plane can have very different values.", "The cut breaks 10.9 Pt–As (2.47 to 2.54 Å), 2.7 As–As (2.46 Å) and 2.7 Ba–As (3.51 Å) bonds per nm², besides 8.2 Ba–Pt (2.97 to 3.21 Å) contacts, for the two new faces together.", "The slab is bare and stoichiometric. A learned potential (PET-OMat) chose its cut and starting positions, from which r²SCAN relaxed it, with its middle held. A reconstruction may have been missed.", "The values leave out spin–orbit coupling."], "caution": "Some of these results are doubtful; see the notes after them.", "values": {"surface_energy_J_per_m2": 1.46, "ionisation_energy_eV": 3.86, "electron_affinity_eV": 3.48, "ionisation_energy_hse06_eV": 3.95, "electron_affinity_hse06_eV": 3.38, "gap_at_face_eV": 0.39, "tensile_surface_stress_averaged_over_directions_N_per_m": 0.7, "outer_atoms_move_out_from_slab_middle_A": {"Ba": -0.3, "Pt": {"least": -1.02, "greatest": -0.59}}}, "structure": {"cell": {"a": 8.756, "b": 8.383, "c": 12.067, "beta": 90.7}, "sites": [["Ba", "4e", 0, 0.1029, 0.25], ["Pt", "4a", 0, 0, 0], ["Pt", "4b", 0, 0.5, 0], ["Pt", "8f", 0.2144, 0.2071, 0.7503], ["As", "8f", 0.1143, 0.4787, 0.6916], ["As", "8f", 0.1319, 0.2461, 0.9458], ["As", "8f", 0.2496, 0.3722, 0.4447]], "relaxed_in": "r²SCAN", "starting_structure": "a calculated one from the Materials Project", "slab": {"atoms": 88, "thickness_A": 24.1, "surface_cell": {"a": 8.38, "b": 8.76, "gamma": 90.0}}}, "ground_state": {"method": "r²SCAN", "program": "dft", "energy_above_hull_meV_per_atom": 0, "magnetic_order": "none"}, "notes_on_the_results": {"notes": ["Relaxing forms new Pt–As bonds of 2.50 Å in place of severed ones.", "It moves Pt atoms by up to 2.1 Å, so the values are of a face that has rearranged, and may no longer end as it was cut.", "Another cut of this face, which the learned potential puts about as low or lower, wasn't calculated to the end or failed a check.", "The remaining notes are on the crystal's structure and ground state.", "In r²SCAN, a gap as narrow as this crystal's is often half the real one, or less."]}, "run_times": {"this_property": ["The learned potential PET-OMat, first guess at the structure, which DFT may not use (22 atoms): 7 s on 4 vCPUs (AMD EPYC).", "The learned potential PET-OMat, screening and relaxations of candidate slabs, 3 runs (at most 128 atoms): from 65 s (1 face) to 5.7 min (13 faces) on 16 vCPUs (Intel Xeon), summing to 8.8 min.", "r²SCAN single point, 22 runs: from 7 s (22 atoms, 75 k-points) to 13 min (88 atoms, 25 k-points, cell with vacuum) on 16 vCPUs, summing to 76 min.", "r²SCAN single point, 2 runs (132 atoms, 25 k-points, cell with vacuum): 5.5 to 8.1 min each on 32 vCPUs.", "r²SCAN single point (44 atoms, 4 k-points, cell with vacuum): 72 s on 4 vCPUs (Intel Xeon).", "r²SCAN relaxation in a fixed cell, 8 runs (cell with vacuum): from 57 s (44 atoms, 9 k-points, 7 steps) to 20 min (132 atoms, 9 k-points, 6 steps) on 16 vCPUs, summing to 51 min.", "r²SCAN single point with band energies (132 atoms, 25 k-points, bands at 14 k-points, cell with vacuum): 22 min on 32 vCPUs (Intel Xeon).", "r²SCAN single point with band energies (88 atoms, 16 k-points, bands at 16 k-points, cell with vacuum): 6.4 min on 16 vCPUs (Intel Xeon).", "r²SCAN single point with band energies, 2 runs (22 atoms, 48 k-points, bands at 1 k-point): 14 to 15 s each on 4 vCPUs (AMD EPYC).", "HSE06 single point with band energies (22 atoms, 48 k-points, bands at 5 k-points): 3.3 min on 32 vCPUs (AMD EPYC).", "HSE06 single point (44 atoms, 4 k-points, cell with vacuum): 3.9 min on 16 vCPUs (Intel Xeon).", "Together these used 60 vCPU-hours.", "These runs were for 6 cuts of its faces together."]}}